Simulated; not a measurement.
{"formula": "YSnF7", "space_group": "P2_1/c", "property": "point defect", "of": {"defect": "S on F's site", "site": ["F", "4e", 0.0226, 0.7415, 0.9462]}, "method": {"name": "r²SCAN supercell at one k-point, searched from several starting structures in PBEsol, relaxed in VASP, given its energies by single points in our DFT code, corrected for its size, and set against HSE06's band edges", "program": "VASP 6.6.1 for the supercells' structures, with our DFT code for their energies, our DFT code for the band edges and the permittivity, and pydefect 0.10.1 for the correction", "known_error": "Twenty-four acceptors' levels were 0.26 eV from measured ones on average, and mostly too deep; formation energies were 0.5 eV off for Schottky and Frenkel pairs, nearly all in halides, and a like calculation of neutral oxygen vacancies was 0.8 eV off. All those tests but the oxygen vacancies' had VASP's energies for the supercells, and not our DFT code's. The cells weren't relaxed again in our DFT code, which would usually change the energies only slightly. A capture's relaxation and emission peak are more sensitive to that."}, "notes": ["The remaining notes are on the crystal's structure and ground state.", "The gap of a halide in r²SCAN is typically 25 to 35% too narrow, by our tests."], "caution": "Some of these results are doubtful; see the notes after them.", "structure": {"cell": {"a": 8.868, "b": 5.563, "c": 11.966, "beta": 117.62}, "sites": [["Y", "4e", 0.1866, 0.2416, 0.2654], ["Sn", "4e", 0.2719, 0.7433, 0.0431], ["F", "4e", 0.0226, 0.7415, 0.9462], ["F", "4e", 0.0327, 0.5864, 0.7332], ["F", "4e", 0.2558, 0.5448, 0.1741], ["F", "4e", 0.2723, 0.0252, 0.1426], ["F", "4e", 0.2782, 0.055, 0.4553], ["F", "4e", 0.2908, 0.5492, 0.4171], ["F", "4e", 0.479, 0.2268, 0.3605]], "relaxed_in": "r²SCAN", "starting_structure": "a calculated one from the Materials Project"}, "values": {"host_band_gap_eV": 7.67, "stable_charges": [3, 2, 1, 0, -1], "further_charges_may_be_stable": true, "transition_levels": [{"charges": "+3/+2", "above_valence_band_eV": 1.84, "below_conduction_band_eV": 5.82}, {"charges": "+2/+1", "above_valence_band_eV": 2.8, "below_conduction_band_eV": 4.86}, {"charges": "+1/0", "above_valence_band_eV": 3.3, "below_conduction_band_eV": 4.37}, {"charges": "0/-1", "above_valence_band_eV": 4.94, "below_conduction_band_eV": 2.73}], "formation_energy_with_fermi_level_at_valence_band_top_eV": {"+3": null, "+2": -3.83, "+1": null, "0": 2.27, "-1": 7.21}, "formation_energy_with_fermi_level_in_mid_gap_eV": 2.27, "growth_for_these_energies": {"favours_the_defect": "most", "chemical_potentials_from_elements_at_0_K_eV": {"S": 0.0, "F": -3.06}, "in_equilibrium_with": ["elemental S", "solid YF₃ from the Materials Project", "solid SnS₂ from the Materials Project"]}, "unpaired_electrons": {"+3": null, "+2": 1, "+1": null, "0": 1, "-1": 0}, "capture_of_a_carrier": {"charge_before": -1, "captures": "hole", "zero_phonon_line_eV": 4.94, "relaxation_energy_eV": 1.48, "mean_phonon_energy_meV": 42, "huang_rhys_factor": null, "classical_barrier_to_nonradiative_capture_eV": null, "emission_peak_if_radiative_eV": 3.46, "emission_width_at_300_K_eV": 0.72}}, "ground_state": {"method": "r²SCAN", "program": "our DFT code", "energy_above_hull_meV_per_atom": 0, "magnetic_order": "none"}, "notes_on_the_results": {"notes": ["Charges from +3 to −1 were calculated, in a supercell of 72 atoms whose images lie 10.5 Å apart. There, at one mean-value k-point, away from Γ, VASP relaxed 17 defect structures with PBEsol, and then, with r²SCAN, the best at each charge that the defect held. A relaxation stops, often at its first step in the second functional, once it is predicted to gain under 4 meV more in the first or 8 meV in the second, and that gain is counted. One that runs out of steps may have up to 50 meV left. The size correction (after Kumagai and Oba) uses a static permittivity of 5.8 to 6.6 by axis. Of three sites it is on the one that is lowest at a charge of −1, by 0.15 and 0.24 eV in PBEsol. Its other charges were started only there, and on another site its levels may differ. Of the seven sites that F has, only three were calculated.", "Aligned by the mean electrostatic potential, HSE06's valence-band top lies 1.08 eV below r²SCAN's, and its conduction-band bottom 0.35 eV above r²SCAN's, whose gap is 6.24 eV with the supercell's settings. These values leave out spin–orbit coupling, which hardly changes the ground state's gap. Unless it is said below, a deep level stays put while those edges move, so its depth changes by that edge's shift.", "The formation energies and levels are from single points in our DFT code with r²SCAN, at the same k-point, on the structures that VASP relaxed: the perfect cell's and the defect's at charges of +3, +2, +1, 0 and −1. The elements' energies are our DFT code's too, as the chemical potentials are. The structures, the spins, the orbitals that decide which states count and the relaxation that follows a capture are VASP's. So are r²SCAN's own gap and band edges above, and the energy by which the perfect crystal traps a carrier, which therefore compares only roughly with the energies here.", "At a charge of −1, it has 1 Sn at 2.28 Å and 1 Y at 2.70 Å, where F had 1 Sn at 1.96 Å and 1 Y at 2.35 Å, and lies 0.7 Å off the site. At a charge of 0, with one unpaired electron and 82% of the atoms' spin on one S, it has 1 Sn at 2.35 Å, 3 F at 2.73 to 2.82 Å and 1 Y at 2.82 Å, where F had 1 Sn at 1.96 Å, 1 Y at 2.35 Å and 2 F at 2.66 to 2.72 Å, and lies 0.7 Å off the site. At a charge of +1, it has 1 F at 1.75 Å, where F had 1 Sn at 1.96 Å and 1 Y at 2.35 Å (of which 1 Y is now 2.95 Å away and 1 Sn is now 2.45 Å away), and lies 0.8 Å off the site, and one F atom has moved 0.9 Å towards the defect's site. At a charge of +2, with one unpaired electron and 71% of the atoms' spin on one S, it has 1 F at 1.63 Å, where F had 1 Sn at 1.96 Å and 1 Y at 2.35 Å (of which 1 Y is now 2.91 Å away and 1 Sn is now 2.47 Å away), and lies 0.5 Å off the site, and one F atom has moved 1.7 Å towards the defect's site. At a charge of +3, it has 2 F at 1.60 to 1.71 Å, where F had 1 Sn at 1.96 Å and 1 Y at 2.35 Å (of which 1 Y is now 3.46 Å away and 1 Sn is now 2.59 Å away), and lies 1.1 Å off the site, and 2 F atoms have moved 1.0 to 1.1 Å towards the defect's site.", "At a charge of −1 the defect can capture a hole from the valence-band top, which frees 4.94 eV. The atoms then move, by 3.5 amu^½ Å in mass-weighted distance, and give 1.48 eV to phonons, so the emission peaks at 3.46 eV. Of that relaxation, 0.57 eV is the correction for the cell's size, mostly for the ions' polarisation beyond it. The motion and its forces are only those within the cell. By the forces that set off that motion, the phonons' mean energy is 42 meV. That makes the band 0.59 eV wide at half its height in the cold, and 0.72 eV at 300 K. The classical barrier to capture and the Huang–Rhys factor are too sensitive to the small forces that were left on the initial structure to be given. Any error in HSE06's gap passes into these energies. Stiff modes rule the phonons' mean energy, so a Huang–Rhys factor made from it would be a lower bound. The hole is taken from its band's edge, though by this method it first traps itself in this crystal, by 1.95 eV, which would lower the zero-phonon line by as much. In our tests in GaN, this method's emission peaks were 0.15 to 0.9 eV too low.", "At a charge of +3 at least one starting structure didn't settle, or rearranged the whole cell, and is left out.", "F₂ is taken as no richer than at 1000 K and 1 bar, and all else is at 0 K. With the Fermi level near enough to the valence-band top, or less than 0.45 eV below the conduction-band bottom, its energy is below zero, so it would form until it had pushed the Fermi level back.", "The size correction reaches 2.8 eV, so the energy at a charge of +3 is less sure. By this method, the last hole at a charge of +3 is bound hardly more deeply, if at all, than one that traps itself in the perfect crystal, which gains 1.95 eV with its self-interaction avoided. So it may belong or pass to the host, and that charge may not be stable. No charge more positive than +3 was calculated, though it may reach one, so a level may be missing, and the formation energy too high. Only the nearest neighbours are listed, so longer bonds may be left out. HSE06 often makes so wide a gap too narrow, by a few tenths of an eV or, in the widest, by over 2 eV, so levels may lie further from one edge or both than is given, and one just inside the true gap may be missed. The edges' error also passes into the formation energies of charged states, and of those with a shallow or localised carrier.", "With two or more holes, this defect may have a lower structure than the search found, since the atoms around it can then bond or move in more ways than were tried. So the values that this is likeliest to change aren't given, and the others are for the structures that were found."]}, "run_times": {"this_property": ["Our DFT code, r²SCAN single point (36 atoms, 24 k-points): 19 s on 4 vCPUs (Intel Xeon).", "Our DFT code, HSE06 single point (36 atoms, 12 k-points): 1.7 min on 16 vCPUs (Intel Xeon).", "Our DFT code, r²SCAN single point with band energies (36 atoms, 48 k-points, bands at 4 k-points): 18 s on 16 vCPUs (Intel Xeon).", "Our DFT code, r²SCAN DFPT Γ-point phonons, permittivity and Born charges with their ground state (36 atoms, 24 k-points, further k-points of its own for the field's response): 2.0 min on 16 vCPUs (AMD EPYC).", "pydefect, finite-size charge corrections, 19 runs: 2 to 3 s each on 4 vCPUs (AMD EPYC), summing to 49 s.", "Our DFT code, r²SCAN single point, 6 runs (72 atoms, 1 k-point): from 29 s to 1.7 min (spin-polarised) on 4 vCPUs (Intel Xeon), summing to 6.9 min.", "Its runs, timed or not, include those on the perfect crystal, and any on an element, but not those behind its hull of competing phases."]}}